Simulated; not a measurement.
{"formula": "CsDy(SO4)2", "space_group": "P-3", "property": "band gap", "method": {"name": "HSE06, without phonons or spin–orbit coupling", "program": "our DFT code"}, "notes": ["Real 4f levels can lie within the gap, and absorb light below it.", "The remaining notes are on the crystal's structure and ground state.", "Dy is calculated as trivalent, with its 4f electrons held in the core, so their moment and levels are left out. Its PAW file is pslibrary's, regenerated with an added f projector that was set by agreement with VASP."], "values": {"band_gap_eV": 7.59, "gap_type": "indirect, but nearly direct", "valence_top_at": "A", "conduction_bottom_at": "Γ", "least_direct_gap_eV": 7.61, "least_direct_gap_at": "Γ"}, "structure": {"cell": {"a": 5.329, "c": 8.713}, "sites": [["Cs", "1a", 0, 0, 0], ["Dy", "1b", 0, 0, 0.5], ["S", "2d", "1/3", "2/3", 0.2848], ["O", "2d", "1/3", "2/3", 0.1185], ["O", "6g", 0.1166, 0.3768, 0.3452]], "relaxed_in": "r²SCAN", "starting_structure": "a calculated one from the Alexandria database"}, "ground_state": {"method": "r²SCAN", "program": "our DFT code", "energy_above_hull_meV_per_atom": 0, "band_gap_eV": 6.49, "magnetic_order_without_4f_moments": "none"}, "notes_on_the_results": {"on_the_method": {"known_error": "In our tests on 19 crystals other than halides to which it gave over 6 eV, HSE06 missed the measured gap, mostly an edge of absorption, by 0.65 eV on average, and was usually too narrow."}}, "run_times": {"this_property": ["Our DFT code, HSE06 single point (12 atoms, 24 k-points): 25 s on 16 vCPUs (Intel Xeon)."]}}